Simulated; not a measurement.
{"formula": "LaCoAl", "space_group": "P2_1/c", "property": "plasma frequency and Fermi velocity", "method": {"name": "r²SCAN", "program": "The DFT code and BoltzTraP2 26.3.1", "known_error": "In our tests on 28 metals, its plasma frequencies missed the measured ones by 13% in the median and were mostly too high, most of all in the magnets Fe and FeSn, at 1.7 and 2.6 times the measured."}, "notes": ["BoltzTraP2 interpolated the bands from 611 irreducible k-points. The sums over the Fermi surface are at 300 K, without spin–orbit coupling. The plasma frequency is Drude's, unscreened. All electrons are taken to have one mean free path λ, which isn't calculated. Correlations that make electrons heavier are left out.", "The remaining notes are on the crystal's structure and ground state.", "r²SCAN puts the magnetic metals Cr, Fe and Co too low in energy beside many of their compounds, so one that has been made can seem unstable, most of all where that element is among its competing phases."], "caution": "The crystal's structure or ground state is in some doubt; see the notes after the results.", "structure": {"cell": {"a": 6.116, "b": 6.1, "c": 8.735, "beta": 129.16}, "sites": [["La", "4e", 0.1727, 0.1392, 0.3937], ["Co", "4e", 0.3411, 0.6384, 0.3452], ["Al", "4e", 0.3531, 0.6371, 0.6283]], "relaxed_in": "r²SCAN", "starting_structure": "a calculated one from the Alexandria database"}, "values": {"plasma_frequency_eV": 2.17, "rms_fermi_velocity_1e5_m_per_s": 2.5, "resistivity_times_mean_free_path_1e-16_ohm_m2": 28.4, "lowest_plasma_frequency_eV": 1.91, "highest_plasma_frequency_eV": 2.4, "resistivity_times_mean_free_path_along_best_axis_1e-16_ohm_m2": 23.1, "resistivity_times_mean_free_path_along_worst_axis_1e-16_ohm_m2": 33.4}, "ground_state": {"method": "r²SCAN", "program": "dft", "energy_above_hull_meV_per_atom": 64, "magnetic_order": "none"}, "notes_on_the_results": {"notes": ["The plasma frequency is 2.40 eV at 16° from [101], 2.17 along b and 1.91 at 9° from [10−1], with a root mean square of 2.17. On their own k-mesh, these sums have 0.61 states per eV and atom at the Fermi level.", "The resistivity times λ is 23.1 × 10⁻¹⁶ Ω m² at 19° from [101], 30.9 along b and 33.4 at 6° from [10−1], with a harmonic mean of 28.4.", "The remaining notes are on the crystal's structure and ground state.", "Another structure of this formula, one built by analogy with a form of CeCoAl, in space group C2/m, lies 11 meV per atom below the crystal."]}, "run_times": {"this_property": ["r²SCAN single point with band energies, 5 runs (12 atoms, 200 k-points): from 15 s (bands at 224 k-points) to 34 s (bands at 611 k-points) on 16 vCPUs (AMD EPYC), summing to 1.9 min.", "BoltzTraP2, band interpolation and Boltzmann transport, 3 runs (12 atoms, 8 bands): from 2 s (87 irreducible k-points) to 3 s (611 irreducible k-points) on 4 vCPUs (Intel Xeon), summing to 7 s.", "Together these used 30 vCPU-minutes."]}}